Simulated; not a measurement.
{"material": "amorphous Ge₂₅Se₄₈Te₂₇", "nominal_atomic_percent": {"Ge": 25.0, "Se": 48.0, "Te": 27.0}, "how_its_cells_were_made": "A learned potential (a NEP) cooled 6 melts of about 100 atoms (starting temperature 1200 K) at 0.7 K/ps, under 0.3 GPa, and another, PET-MAD, annealed them. VASP, in r²SCAN+rVV10 without spin, then relaxed each glass's atoms and volume at 0 K. The melts were cooled under a load, which was chosen to bring six trial glasses near their measured densities. So fast a quench leaves more disorder than a real glass has, and the composition may really crystallise or unmix.", "cells": 6, "density": {"method": "The volume that VASP's r²SCAN+rVV10 gave after the learned potential's quench.", "known_error": "It was about 4% under the measured density in 32 chalcogenide glasses and films.", "g_per_cm3": 4.56}, "thermal_conductivity": {"method": "Calculated by the harmonic theory of Allen and Feldman, in r²SCAN+rVV10 without spin, by our plane-wave PAW DFT code. That relaxed each cell's atoms again at its volume, to 0.003 eV/Å, and found its force constants by perturbation theory, at 300 eV and Γ. They were interpolated to 4×4×4 wavevectors, with the long-ranged forces of the Born charges. A mode's diffusivity sums its couplings to the others by the heat flux, and we gave that sum's delta function a Gaussian's standard deviation of 0.34 to 0.35 meV, which is four spacings of the lower half of the modes. The modes have Bose–Einstein statistics, and the structure is frozen at every temperature. Anharmonicity, the long free paths of sound waves, any electrons' heat and a film's interfaces are left out.", "known_error": "It usually reads low, and it failed its check on changes. For about 35 chalcogenide glasses and films at room temperature, it gave a median of about 0.75 of the measured value, and 0.6 to 1.15 for eight in ten. Most bulk selenides read about 0.7, as did Ge₂Sb₂Te₅, the best-measured film, while one laboratory's films and two Te-rich glasses mostly read high. It followed the changes among bulk Ge–Ga–Se glasses, but among like tellurides it did worse than assuming none. Other temperatures are unchecked, and many such glasses soften or crystallise below 600 K.", "numerical_tests": "In tests on about ten chalcogenide cells, another k-point moved the value at 300 K by up to 4%, and the recommended 500 eV by about 1% at most. Leaving out the Born charges' forces lowered it by 2 to 6%. VASP's force constants, with our own sum, gave 7% more in one cell. Twice the atoms moved GeSe₂'s by −1 ± 3%.", "cautions": ["Some of these results are doubtful; see the notes after them."], "at_300_k_w_per_m_k": 0.121, "its_standard_error_over_the_cells": 0.003, "by_cell_at_300_k_w_per_m_k": {"1": 0.128, "2": 0.112, "3": 0.126, "4": 0.117, "5": 0.125, "6": 0.116}, "thermal_diffusivity_at_300_k_mm2_per_s": 0.101, "by_temperature_w_per_m_k": {"100 K": 0.11, "150 K": 0.116, "200 K": 0.119, "250 K": 0.12, "300 K": 0.121, "400 K": 0.121, "500 K": 0.122, "600 K": 0.122}, "notes_on_the_results": {"cautions": ["In cell 6, some interpolated modes away from Γ are imaginary, and are left out."]}}, "minimum_thermal_conductivity": {"method": "Cahill and Pohl's formula, for comparison, with the speeds of sound from Voigt's averages of VASP's r²SCAN+rVV10 elastic constants. For those a learned potential proposed how the ions follow a strain.", "known_error": "It reads high. For about 35 chalcogenides, the value at 300 K was a median 1.3 times the measured one, and 1.1 to 2.1 for eight in ten. Such cells' Young's moduli average about 14% under the measured ones, so the speeds are probably a little low.", "longitudinal_and_transverse_speeds_km_per_s": [2.06, 1.13], "at_300_k_w_per_m_k": 0.23, "at_high_temperature_w_per_m_k": 0.23}, "thermodynamics": {"method": "Our harmonic sums over the same r²SCAN+rVV10 modes of our DFT code, at constant volume.", "known_error": "They weren't checked against measurements. They leave out anharmonicity, expansion, the glass transition and the configurational entropy.", "heat_capacity_j_per_g_k": {"100 K": 0.196, "150 K": 0.231, "200 K": 0.248, "250 K": 0.257, "300 K": 0.262, "400 K": 0.268, "500 K": 0.27, "600 K": 0.272}, "vibrational_entropy_at_300_k_j_per_k_and_mole_of_atoms": 43.0, "zero_point_energy_mev_per_atom": 25.5}, "vibrations": {"method": "Our sums over the same harmonic r²SCAN+rVV10 modes and Allen–Feldman diffusivities of our DFT code, with the cells pooled. A participation ratio is 1 where all atoms share a mode's energy equally.", "known_error": "They weren't checked against measurements. In four cells of various glasses, VASP's wavenumbers agreed within about 5 cm⁻¹ (root mean square). So small a cell describes the lowest band poorly, and overstates a localised mode's participation ratio.", "columns": ["per cent of the modes", "their mean diffusivity in mm²/s", "per cent of the conductivity at 300 K", "their mean participation ratio at Γ", "per cent of the infrared intensity at Γ, by the Born charges of every cell"], "by_wavenumber_per_cm": {"0 to 20": [3.4, 0.415, 14.6, 0.36, 0.4], "20 to 40": [9.8, 0.249, 25.3, 0.41, 1.1], "40 to 60": [11.6, 0.174, 20.8, 0.4, 2.5], "60 to 80": [12.1, 0.129, 16.1, 0.43, 3.5], "80 to 100": [10.9, 0.091, 10.2, 0.4, 4.6], "100 to 120": [7.0, 0.058, 4.1, 0.29, 4.4], "120 to 140": [3.8, 0.031, 1.2, 0.19, 3.5], "140 to 160": [3.1, 0.015, 0.5, 0.1, 2.8], "160 to 180": [4.5, 0.014, 0.6, 0.1, 2.9], "180 to 200": [4.8, 0.012, 0.5, 0.09, 3.7], "200 to 220": [3.8, 0.009, 0.3, 0.07, 3.9], "220 to 240": [5.0, 0.013, 0.6, 0.08, 11.5], "240 to 260": [5.9, 0.039, 2.1, 0.15, 27.0], "260 to 280": [5.4, 0.031, 1.5, 0.15, 13.8], "280 to 300": [5.8, 0.021, 1.1, 0.13, 8.9], "300 to 320": [2.8, 0.013, 0.3, 0.09, 4.9], "320 to 340": [0.2, 0.002, 0.0, 0.05, 0.4], "340 to 360": [0.1, 0.001, 0.0, 0.02, 0.2]}}, "dielectric_response": {"method": "Perturbation theory in r²SCAN+rVV10 by our DFT code, on one shifted k-point, with the ions' part from the harmonic modes at Γ. One soft mode can dominate that part in a cell, so these are medians over every cell.", "known_error": "These weren't checked against measurements, and defect levels in a quenched cell's gap can inflate them. In 99 chalcogenide cells the electronic constant was a median 6% above that of a method in VASP, and the static one 9%. In cells 2, 3, 4, 5 and 6, the program warned that the k-points may be too few for this response.", "electronic_dielectric_constant": 8.33, "static_dielectric_constant": 14.2, "mean_born_charges_e": {"Ge": 2.43, "Se": -1.26, "Te": -0.01}}, "run_times": ["r²SCAN+rVV10 relaxation, perturbation theory with a field and Allen–Feldman sums in our DFT code, 6 runs (100 atoms): 1,157 to 2,797 s each on 16 vCPUs (AMD EPYC)."]}